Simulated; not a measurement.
{"formula": "Na3Tl(TeO3)2", "space_group": "P-3", "property": "effective masses", "method": {"name": "r²SCAN without spin–orbit coupling or phonons, as the bare bands' conductivity masses, averaged over each edge's carriers at 300 K", "program": "The DFT code and BoltzTraP2 26.3.1", "known_error": "In our tests against HSE06 with spin–orbit coupling, r²SCAN's mean masses were 8% off for the electrons of 12 semiconductors and 13% off for the holes of nine, which were mostly too light."}, "notes": ["A carrier's mass is the harmonic mean over directions.", "The distance to the next band is the least at one k-point, among the states within 0.1 eV of the edge.", "Spin–orbit coupling on its heavy atoms can change the masses markedly.", "Coordinates of k are in the reciprocal axes of the conventional cell.", "The remaining notes are on the crystal's structure and ground state.", "The gap in r²SCAN is typically 20 to 30% too narrow, by our tests."], "values": {"electron_mass_mₑ": 1.1, "electron_masses_by_direction_mₑ": {"in the ab plane": 0.75, "along c": 7.9}, "electron_density_of_states_mass_mₑ": 3.6, "effective_density_of_conduction_states_at_300_K_per_cm3": 1.7e+20, "conduction_bottom_at": "L", "distance_to_the_next_conduction_band_eV": 0.85, "hole_mass_mₑ": 3.0, "hole_masses_by_direction_mₑ": {"in the ab plane": 3.3, "along c": 2.5}, "hole_density_of_states_mass_mₑ": 4.0, "effective_density_of_valence_states_at_300_K_per_cm3": 2e+20, "valence_top_at": "near k = (0.32, 0.32, 0.22)", "distance_to_the_next_valence_band_eV": 0.31}, "structure": {"cell": {"a": 5.841, "c": 7.031}, "sites": [["Na", "1a", 0, 0, 0], ["Na", "2d", "1/3", "2/3", 0.1084], ["Tl", "1b", 0, 0, 0.5], ["Te", "2d", "1/3", "2/3", 0.674], ["O", "6g", 0.0674, 0.372, 0.798]], "relaxed_in": "r²SCAN", "starting_structure": "a calculated one, made by putting other elements into a structure from the Materials Project or the Crystallography Open Database and relaxing it with the learned potential PET-OMat"}, "ground_state": {"method": "r²SCAN", "program": "dft", "energy_above_hull_meV_per_atom": 54, "magnetic_order": "none"}, "run_times": {"this_property": ["r²SCAN single point with band energies, 2 runs (12 atoms, 4×4×4 k-mesh): 4 s (bands at 1 k-point) and 19 s (bands at 52 k-points) on 4 vCPUs.", "r²SCAN single point with band energies, 4 runs (12 atoms, 4×4×4 k-mesh): from 5 s (bands at 277 k-points) to 27 s (bands at 320 k-points) on 16 vCPUs, summing to 58 s.", "BoltzTraP2, band interpolation and Boltzmann transport (12 atoms, 4 bands, 553 irreducible k-points): 6 s on 4 vCPUs (AMD EPYC).", "Together these used 17 vCPU-minutes."]}}